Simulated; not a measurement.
{"formula": "CoRuAsO6", "space_group": "P-31c", "property": "magnetic ordering temperature, exchange couplings and magnons", "method": {"name": "r²SCAN+U (U = 2.3 eV on Co) fit to collinear orders' energies, with a classical Monte Carlo", "program": "The DFT code and UppASD 6.0.2", "known_error": "On oxides and fluorides with a U it was mostly too low, and came within a quarter of the measured ordering temperature for 7 of 9 in our first test but only 1 of 11 in a second, where it gave 0.1 to 2 times the measured one, and it was far too high for a ferromagnetic iodide."}, "notes": ["These values belong to the calculated collinear order, which may well not be the real one, and another order would have others.", "The couplings are from the energies of collinear orders, with the relaxed crystal held. 12 runs were made, in cells of up to 36 atoms. The k-meshes have 54 to 144 points. The order's distortion, which is averaged out of the structure, is left out of these runs too. It lowers the calculated order, so the model can understate that order's stability and its ordering temperature.", "The Curie–Weiss temperature is much rougher than an ordering temperature, and can have the wrong sign where couplings compete.", "A coupling's neighbours are the number of such pairs that an atom of its first site has, on average.", "With the same couplings, quantum spins S would have mean-field and Curie–Weiss temperatures (S + 1)/S times as large as these classical ones.", "With a U the couplings and magnons may still be too strong. Classical spins order too low, which can hide that in the temperature.", "The remaining notes are on the crystal's structure and ground state.", "r²SCAN+U can choose the wrong magnetic order, or give one to a crystal that really has none."], "caution": "Some of these results are doubtful; see the notes after them.", "values": {"neel_temperature_K": 29, "mean_field_temperature_K": 185, "curie_weiss_temperature_K": -393, "model_keeps_the_order": true, "magnon_bandwidth_meV": null, "mean_spins_with_what_they_induce_μB": {"Co": 3.0, "Ru": 3.0}, "chief_couplings": [{"pair": "Co–Ru", "distance_Å": 3.61, "neighbours": 6, "spins": "67% opposed", "J_meV": -8.0}, {"pair": "Co–Ru", "distance_Å": 6.12, "neighbours": 6, "spins": "parallel", "J_meV": -0.21}, {"pair": "Co–Co", "distance_Å": 4.4, "neighbours": 2, "spins": "parallel", "J_meV": -0.6}, {"pair": "Co–Co", "distance_Å": 6.62, "neighbours": 6, "spins": "67% opposed", "J_meV": -0.6}, {"pair": "Ru–Ru", "distance_Å": 4.95, "neighbours": 6, "spins": "67% opposed", "J_meV": -15.9}, {"pair": "Ru–Ru", "distance_Å": 5.25, "neighbours": 6, "spins": "67% opposed", "J_meV": -0.7}]}, "structure": {"cell": {"a": 4.949, "c": 8.8}, "sites": [["Co", "2b", 0, 0, 0], ["Ru", "2c", "1/3", "2/3", 0.25], ["As", "2d", "2/3", "1/3", 0.25], ["O", "12i", 0.0163, 0.3642, 0.6349]], "relaxed_in": "r²SCAN+U (U = 2.3 eV on Co)", "starting_structure": "a calculated one from the Alexandria database"}, "ground_state": {"method": "r²SCAN+U", "program": "dft", "energy_above_hull_meV_per_atom": 32, "magnetic_order": "antiferromagnetic", "kind_of_order_is_decided_in_this_method": false}, "notes_on_the_results": {"notes": ["They are fitted to E = −Σ J e·e over pairs of unit vectors, so a positive J favours parallel spins. There are 7 couplings, out to 6.6 Å, which take in those of longer bonds. Of the couplings, 1 is too small to tell from none, and taken as none. The fit has no separate term for one bond within that reach, at 6.62 Å, so its coupling is either missing or taken in by others. The fit misses the energies by 0.26 meV per spin, where those energies span 67 meV per spin.", "All of one atom's couplings add up to: Co +14.7, Ru +47.9 meV. In such a sum each counts as positive where it favours this order. In the model, parallel spins lie 66 meV per spin above this order, with the structure held.", "Cooled in UppASD, the model ends in a spiral or canted state, 0.06 meV per spin below this order. That gain is only 0.4% of the cooled state's energy. In that state the Co–Ru pairs at 3.61 Å that are opposed in this order have a mean cosine of −0.94, and the Ru–Ru pairs at 4.95 Å that are parallel in this order have a mean cosine of +0.81. That is so near to this order that it counts as the same.", "Couplings that oppose this order cancel 53% of those that favour it. The Monte Carlo's figure is sensitive to errors in that share.", "Since this order isn't stable in the model, it has no magnons.", "The remaining notes are on the crystal's structure and ground state.", "The magnetic order is undecided, since the states that were compared may fill their orbitals differently.", "In its magnetic order, a distortion strains the crystal by up to 0.2%, which is averaged out in the structure that is given.", "The crystal has moments on Ru, which has no U, and in our tests on such compounds the gap in r²SCAN+U was typically a third of HSE06's.", "The ground state leaves out spin–orbit coupling, which is strong on Ru, and can change or remove the moments, and with them the order and any gap."]}, "run_times": {"this_property": ["r²SCAN+U single point, 9 runs (spin-polarised): from 14 s to 71 s (both of those: 36 atoms, 54 k-points) on 16 vCPUs (AMD EPYC), summing to 4.9 min.", "r²SCAN+U single point, 3 runs (18 atoms, 144 k-points, spin-polarised): 42 to 67 s each on 4 vCPUs (AMD EPYC), summing to 2.5 min.", "UppASD, classical Heisenberg Monte Carlo temperature scan with the model's ground state (8 spins and 88 couplings per cell, supercells of some thousands of spins): 39 s on 16 vCPUs (AMD EPYC).", "Together these used 99 vCPU-minutes."]}}